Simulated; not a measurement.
{"formula": "Ti3TaNb", "space_group": "C2/m", "property": "magnetic moments under pressure", "method": {"name": "r²SCAN, from cells of slightly less and more volume with the shape and atoms relaxed, at 0 K", "program": "dft", "known_error": "In our tests of r²SCAN on three strongly magnetic metals, the net moment's fall with pressure was within 12% of the measured one in two of them, but three times too small in YFe₂, and in 29 crystals whose d ln m/d ln V was 1 or more, another meta-GGA found no magnetic order in half, and typically differed by a factor of two in the rest."}, "notes": ["The values leave out spin–orbit coupling."], "caution": "The crystal's structure or ground state is in some doubt; see the notes after the results.", "structure": {"cell": {"a": 16.877, "b": 3.357, "c": 6.441, "beta": 105.06}, "sites": [["Ti", "4i", 0.007, 0, 0.2287], ["Ti", "4i", 0.2063, 0, 0.8347], ["Ti", "4i", 0.4075, 0, 0.4419], ["Ta", "4i", 0.1945, 0, 0.359], ["Nb", "4i", 0.3947, 0, 0.9658]], "relaxed_in": "r²SCAN", "starting_structure": "a calculated one from the Alexandria database"}, "values": {"log_moment_slope_with_log_volume": 7.64, "hydrostatic_bulk_modulus_GPa": 129}, "ground_state": {"method": "r²SCAN", "program": "dft", "energy_above_hull_meV_per_atom": 70, "magnetic_order": "antiferromagnetic", "kind_of_order_is_decided_in_this_method": false}, "notes_on_the_results": {"notes": ["With 2% less and more volume (steps of 0.02 in ln V), and the shape and atoms relaxed, in the same magnetic order, the pressure changes by +2.68 and −2.48 GPa, which is a bulk modulus of 129 GPa. Each 1% of volume changes a by 0.38%, b by 0.43% and c by 0.25%, and the angles too.", "The integral of the spin density's size, which is 0.36 μB per atom, changes by −14.95% when squeezed and by +15.61% when stretched, so d ln m/d ln V is 7.64.", "The remaining notes are on the crystal's structure and ground state.", "The magnetic order is undecided, since the lowest states are too close to rank with confidence. Only some starts reach its moments, and DFT often gives such a metal moments that the real one lacks, so this one's may not be real."]}, "run_times": {"this_property": ["r²SCAN relaxation in a fixed cell, 9 runs (20 atoms, 264 k-points, spin-polarised): from 98 s (2 steps) to 5.2 min (5 steps) on 16 vCPUs (Intel Xeon), summing to 29 min."]}}